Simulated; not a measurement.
{"material": "Si₀.₀₆₂₅Ge₀.₉₃₇₅/Si₀.₈₇₅Sn₀.₁₂₅ on Ge(001)", "family": "junctions of silicon, germanium and tin", "design": {"substrate": "Ge", "face": "001", "first": "Si0.0625Ge0.9375", "second": "Si0.875Sn0.125"}, "junction": "Si₀.₀₆₂₅Ge₀.₉₃₇₅/Si₀.₈₇₅Sn₀.₁₂₅ on Ge(001)", "substrate": "Ge", "face": "001", "method": "VASP 6.6.1, with our DFT code for larger cells. Each layer is strained to the substrate's lattice and relaxed in r²SCAN+rVV10. Its band edges are HSE06's, plus the shift that spin–orbit coupling gives the valence edge in r²SCAN. A superlattice of the two, relaxed in r²SCAN, lines them up. An alloy's conduction edge is the centre of its lowest unfolded valley. An alloy's valence edge comes from the centre of its cell's three top levels, split again by the standard three-band formula, with its parents' calculated splitting under this strain and the cell's own strength of spin–orbit coupling. For both layers, our DFT code then relaxed the small cell and several random ones of 256 atoms in r²SCAN+rVV10, under the same strain, and calculated their levels in HSE06. The random cells' mean edges take the place of the small cell's. They are lined up with that cell by the mean potential at their atoms. The two programs' energies are matched at the small cell's highest filled and lowest empty levels, and our DFT code's unfolded weights are scaled to match VASP's in the small cell. The superlattice, the spin–orbit shift and the structures that are shown are the small cell's. In each random cell, the top levels that the strain leaves within 0.1 eV of the highest are averaged and split again, and a valley's centre leaves out levels over 1 eV above its median.", "check_against_measurements": {"summary": "Against 19 measured junctions on (001), the barrier for holes missed by 0.10 eV on average, which passed narrowly. Most were measured by only one laboratory each, 17 have pure silicon as one side, and only three differ in tin, by up to 10%. The four barriers for electrons all join silicon to alloys with at most 35% germanium, so those in germanium-rich or tin alloys are unchecked, as are junctions of germanium with its tin alloys, the (110) face and the gaps.", "properties": {"barrier for holes": {"bar": "met", "least_change_taken_as_resolved": "0.2 eV"}, "barrier for electrons": {"bar": "missed, with only four measured junctions against the six needed, though those were 0.05 eV off on average", "least_change_taken_as_resolved": "0.2 eV"}}}, "limits": "The atoms are at rest and the interfaces abrupt. Each layer is taken as coherent and uniform, whether or not it could be grown so. This method's gaps are mostly too small, by up to about 0.3 eV in cubic III–V compounds, 0.5 in cubic II–VI ones and 0.9 in ZnO, so it can close a narrow gap that is really open. The random cells' standard errors are only from the scatter between them, and their edges aren't known to have converged with their size. A widely spread valley's centre is only a rough stand-in for a band edge, since real states lie below it. It depends a little on how the two programs' energies are matched, and on how far up its levels are counted. Alloys of very unlike anions can have partly localised states above their valence edge. The check against measurements was made without the larger cells, so it doesn't test that step.", "definition": "A barrier is the step in energy that a carrier meets in passing from the first layer into the second, as the mean of the superlattice's two interfaces. For electrons it is the second layer's conduction edge less the first's, and for holes the first layer's valence edge less the second's.", "barriers_eV": {"HSE06": {"electrons": -0.463, "holes": 0.37}, "HSE06 with spin–orbit coupling": {"electrons": -0.463, "holes": 0.424}}, "alignment_as_calculated": "of type II, with electrons in the second layer and holes in the first, whose edges lie 0.31 eV apart", "first_layer": {"material": "Si0.0625Ge0.9375", "cell": "one special quasirandom structure of 32 atoms, and 4 random cells of 256 for its edges", "unstrained_a_by_Vegards_law_A": 5.637, "mean_strain_in_plane_percent": 0.23, "strain_along_growth_axis_percent": -0.19, "mean_tensile_stress_in_plane_GPa": 0.4, "mean_bond_lengths_A": {"Ge–Ge": 2.448, "Si–Ge": 2.409}, "band_gap_eV": {"HSE06": 0.854, "HSE06 with spin–orbit coupling": 0.772}, "standard_errors_of_the_random_cells_mean_eV": {"valence_edge": 0.001, "conduction_edge": 0.001, "gap": 0.001}, "HSE06_valleys_above_conduction_edge_eV": {"L": [0.0, 0.0, 0.0, 0.0], "Δ": [0.18, 0.18, 0.15], "Γ": [0.18], "X": [0.36, 0.36, 0.34]}, "splitting_of_top_two_valence_bands_from_its_parents_under_this_strain_eV": 0.021, "small_cells_own_highest_level_above_the_valence_edge_eV": 0.001, "structure_before_relaxing": {"cell_A": [[7.99, 0.0, 0.0], [0.0, 7.99, 0.0], [0.0, 0.0, 11.25]], "symbols": ["Ge", "Si", "Ge", "Ge", "Ge", "Ge", "Ge", "Ge", "Ge", "Ge", "Ge", "Ge", "Ge", "Ge", "Ge", "Ge", "Ge", "Ge", "Ge", "Ge", "Ge", "Ge", "Ge", "Si", "Ge", "Ge", "Ge", "Ge", "Ge", "Ge", "Ge", "Ge"], "positions_A": [[0.0, 0.0, 0.703], [1.998, 0.0, 2.109], [1.998, 1.998, 3.516], [0.0, 1.998, 4.922], [0.0, 0.0, 6.328], [1.998, 0.0, 7.734], [1.998, 1.998, 9.14], [0.0, 1.998, 10.547], [0.0, 3.995, 0.703], [1.998, 3.995, 2.109], [1.998, 5.993, 3.516], [0.0, 5.993, 4.922], [0.0, 3.995, 6.328], [1.998, 3.995, 7.734], [1.998, 5.993, 9.14], [0.0, 5.993, 10.547], [3.995, 0.0, 0.703], [5.993, 0.0, 2.109], [5.993, 1.998, 3.516], [3.995, 1.998, 4.922], [3.995, 0.0, 6.328], [5.993, 0.0, 7.734], [5.993, 1.998, 9.14], [3.995, 1.998, 10.547], [3.995, 3.995, 0.703], [5.993, 3.995, 2.109], [5.993, 5.993, 3.516], [3.995, 5.993, 4.922], [3.995, 3.995, 6.328], [5.993, 3.995, 7.734], [5.993, 5.993, 9.14], [3.995, 5.993, 10.547]]}, "structure_after_relaxing": {"cell_A": [[7.99, 0.0, 0.0], [0.0, 7.99, 0.0], [0.0, 0.0, 11.253]], "symbols": ["Ge", "Si", "Ge", "Ge", "Ge", "Ge", "Ge", "Ge", "Ge", "Ge", "Ge", "Ge", "Ge", "Ge", "Ge", "Ge", "Ge", "Ge", "Ge", "Ge", "Ge", "Ge", "Ge", "Si", "Ge", "Ge", "Ge", "Ge", "Ge", "Ge", "Ge", "Ge"], "positions_A": [[0.028, 0.001, 0.727], [2.002, 0.004, 2.103], [1.998, 1.969, 3.493], [0.005, 1.994, 4.917], [0.0, 0.005, 6.336], [2.002, 0.005, 7.743], [2.026, 1.998, 9.167], [0.004, 1.993, 10.556], [0.0, 3.995, 0.703], [2.002, 3.991, 2.103], [2.003, 6.021, 3.486], [0.005, 5.997, 4.917], [0.004, 3.991, 6.33], [2.002, 3.99, 7.743], [1.998, 5.993, 9.143], [0.004, 5.998, 10.556], [3.967, 0.028, 0.703], [5.988, 0.004, 2.104], [5.993, 1.997, 3.517], [3.99, 1.993, 4.917], [3.995, 0.0, 6.33], [5.989, 0.005, 7.743], [5.965, 1.993, 9.173], [3.991, 1.993, 10.557], [3.994, 3.968, 0.68], [5.988, 3.991, 2.104], [5.989, 5.993, 3.511], [3.991, 5.997, 4.917], [3.991, 3.995, 6.324], [5.988, 3.99, 7.743], [5.992, 5.997, 9.149], [3.991, 5.997, 10.556]]}}, "second_layer": {"material": "Si0.875Sn0.125", "cell": "one special quasirandom structure of 32 atoms, and 4 random cells of 256 for its edges", "unstrained_a_by_Vegards_law_A": 5.569, "mean_strain_in_plane_percent": 1.45, "strain_along_growth_axis_percent": -1.25, "mean_tensile_stress_in_plane_GPa": 2.4, "mean_bond_lengths_A": {"Si–Si": 2.387, "Si–Sn": 2.549, "Sn–Sn": 2.704}, "band_gap_eV": {"HSE06": 0.76, "HSE06 with spin–orbit coupling": 0.733}, "standard_errors_of_the_random_cells_mean_eV": {"valence_edge": 0.008, "conduction_edge": 0.003, "gap": 0.007}, "HSE06_valleys_above_conduction_edge_eV": {"Δ": [0.23, 0.23, 0.0], "X": [0.34, 0.34, 0.15], "L": [0.81, 0.81, 0.81, 0.81], "Γ": [1.9]}, "splitting_of_top_two_valence_bands_from_its_parents_under_this_strain_eV": 0.15, "small_cells_own_highest_level_above_the_valence_edge_eV": 0.033, "structure_before_relaxing": {"cell_A": [[7.99, 0.0, 0.0], [0.0, 7.99, 0.0], [0.0, 0.0, 10.988]], "symbols": ["Si", "Si", "Si", "Si", "Si", "Si", "Si", "Si", "Si", "Si", "Si", "Si", "Si", "Si", "Si", "Si", "Si", "Si", "Si", "Sn", "Si", "Sn", "Si", "Sn", "Si", "Si", "Si", "Si", "Si", "Si", "Sn", "Si"], "positions_A": [[0.0, 0.0, 0.687], [1.998, 0.0, 2.06], [1.998, 1.998, 3.434], [0.0, 1.998, 4.807], [0.0, 0.0, 6.181], [1.998, 0.0, 7.554], [1.998, 1.998, 8.928], [0.0, 1.998, 10.301], [0.0, 3.995, 0.687], [1.998, 3.995, 2.06], [1.998, 5.993, 3.434], [0.0, 5.993, 4.807], [0.0, 3.995, 6.181], [1.998, 3.995, 7.554], [1.998, 5.993, 8.928], [0.0, 5.993, 10.301], [3.995, 0.0, 0.687], [5.993, 0.0, 2.06], [5.993, 1.998, 3.434], [3.995, 1.998, 4.807], [3.995, 0.0, 6.181], [5.993, 0.0, 7.554], [5.993, 1.998, 8.928], [3.995, 1.998, 10.301], [3.995, 3.995, 0.687], [5.993, 3.995, 2.06], [5.993, 5.993, 3.434], [3.995, 5.993, 4.807], [3.995, 3.995, 6.181], [5.993, 3.995, 7.554], [5.993, 5.993, 8.928], [3.995, 5.993, 10.301]]}, "structure_after_relaxing": {"cell_A": [[7.99, 0.0, 0.0], [0.0, 7.99, 0.0], [0.0, 0.0, 10.999]], "symbols": ["Si", "Si", "Si", "Si", "Si", "Si", "Si", "Si", "Si", "Si", "Si", "Si", "Si", "Si", "Si", "Si", "Si", "Si", "Si", "Sn", "Si", "Sn", "Si", "Sn", "Si", "Si", "Si", "Si", "Si", "Si", "Sn", "Si"], "positions_A": [[0.022, -0.0, 0.688], [1.962, -0.016, 2.089], [1.883, 2.011, 3.317], [0.04, 2.011, 4.75], [0.131, -0.009, 6.032], [1.947, -0.039, 7.556], [1.886, 1.997, 8.835], [0.029, 2.025, 10.323], [0.043, 4.007, 0.712], [1.963, 4.008, 2.09], [1.976, 5.968, 3.437], [0.022, 5.975, 4.778], [0.025, 4.002, 6.128], [1.963, 4.027, 7.563], [1.967, 5.988, 8.972], [0.131, 5.984, 10.435], [3.975, -0.088, 0.812], [6.03, -0.037, 2.063], [6.11, 1.994, 3.343], [3.962, 2.007, 4.761], [3.849, -0.114, 6.164], [6.025, 0.069, 7.463], [6.119, 2.125, 8.925], [3.981, 2.018, 10.327], [3.96, 4.089, 0.838], [6.032, 4.03, 2.067], [6.016, 5.992, 3.465], [3.972, 5.964, 4.793], [3.98, 4.085, 6.258], [6.036, 3.941, 7.464], [5.998, 5.89, 9.078], [3.849, 5.981, 10.45]]}}, "superlattice_before_relaxing": {"cell_A": [[7.99, 0.0, 0.0], [0.0, 7.99, 0.0], [0.0, 0.0, 33.377]], "symbols": ["Ge", "Si", "Ge", "Ge", "Ge", "Ge", "Ge", "Ge", "Ge", "Ge", "Ge", "Ge", "Ge", "Ge", "Ge", "Ge", "Ge", "Ge", "Ge", "Ge", "Ge", "Ge", "Ge", "Si", "Ge", "Ge", "Ge", "Ge", "Ge", "Ge", "Ge", "Ge", "Ge", "Si", "Ge", "Ge", "Ge", "Ge", "Ge", "Ge", "Ge", "Ge", "Ge", "Ge", "Ge", "Ge", "Ge", "Ge", "Si", "Si", "Si", "Si", "Si", "Si", "Si", "Si", "Si", "Si", "Si", "Si", "Si", "Si", "Si", "Si", "Si", "Si", "Si", "Sn", "Si", "Sn", "Si", "Sn", "Si", "Si", "Si", "Si", "Si", "Si", "Sn", "Si", "Si", "Si", "Si", "Si", "Si", "Si", "Si", "Si", "Si", "Si", "Si", "Sn", "Si", "Si", "Si", "Si"], "positions_A": [[0.028, 0.001, 0.727], [2.002, 0.004, 2.103], [1.998, 1.969, 3.493], [0.005, 1.994, 4.917], [0.0, 0.005, 6.336], [2.002, 0.005, 7.743], [2.026, 1.998, 9.167], [0.004, 1.993, 10.556], [0.0, 3.995, 0.703], [2.002, 3.991, 2.103], [2.003, 6.021, 3.486], [0.005, 5.997, 4.917], [0.004, 3.991, 6.33], [2.002, 3.99, 7.743], [1.998, 5.993, 9.143], [0.004, 5.998, 10.556], [3.967, 0.028, 0.703], [5.988, 0.004, 2.104], [5.993, 1.997, 3.517], [3.99, 1.993, 4.917], [3.995, 0.0, 6.33], [5.989, 0.005, 7.743], [5.965, 1.993, 9.173], [3.991, 1.993, 10.557], [3.994, 3.968, 0.68], [5.988, 3.991, 2.104], [5.989, 5.993, 3.511], [3.991, 5.997, 4.917], [3.991, 3.995, 6.324], [5.988, 3.99, 7.743], [5.992, 5.997, 9.149], [3.991, 5.997, 10.556], [0.028, 0.001, 11.98], [2.002, 0.004, 13.356], [1.998, 1.969, 14.746], [0.005, 1.994, 16.17], [0.0, 3.995, 11.956], [2.002, 3.991, 13.356], [2.003, 6.021, 14.739], [0.005, 5.997, 16.17], [3.967, 0.028, 11.956], [5.988, 0.004, 13.356], [5.993, 1.997, 14.77], [3.99, 1.993, 16.169], [3.994, 3.968, 11.933], [5.988, 3.991, 13.356], [5.989, 5.993, 14.764], [3.991, 5.997, 16.169], [0.022, 7.99, 17.567], [1.962, 7.974, 18.968], [1.883, 2.011, 20.196], [0.04, 2.011, 21.63], [0.131, 7.981, 22.912], [1.947, 7.951, 24.436], [1.886, 1.997, 25.714], [0.029, 2.025, 27.202], [0.043, 4.007, 17.592], [1.963, 4.008, 18.969], [1.976, 5.968, 20.317], [0.022, 5.975, 21.657], [0.025, 4.002, 23.007], [1.963, 4.027, 24.442], [1.967, 5.988, 25.851], [0.131, 5.984, 27.315], [3.975, 7.902, 17.692], [6.03, 7.953, 18.942], [6.11, 1.994, 20.223], [3.962, 2.007, 21.641], [3.849, 7.876, 23.044], [6.025, 0.069, 24.343], [6.119, 2.125, 25.804], [3.981, 2.018, 27.206], [3.96, 4.089, 17.717], [6.032, 4.03, 18.947], [6.016, 5.992, 20.344], [3.972, 5.964, 21.673], [3.98, 4.085, 23.137], [6.036, 3.941, 24.344], [5.998, 5.89, 25.958], [3.849, 5.981, 27.329], [0.022, 7.99, 28.566], [1.962, 7.974, 29.967], [1.883, 2.011, 31.195], [0.04, 2.011, 32.628], [0.043, 4.007, 28.59], [1.963, 4.008, 29.968], [1.976, 5.968, 31.315], [0.022, 5.975, 32.656], [3.975, 7.902, 28.69], [6.03, 7.953, 29.941], [6.11, 1.994, 31.221], [3.962, 2.007, 32.639], [3.96, 4.089, 28.716], [6.032, 4.03, 29.945], [6.016, 5.992, 31.342], [3.972, 5.964, 32.671]]}, "superlattice_after_relaxing": {"cell_A": [[7.99, 0.0, 0.0], [0.0, 7.99, 0.0], [0.0, 0.0, 33.377]], "symbols": ["Ge", "Si", "Ge", "Ge", "Ge", "Ge", "Ge", "Ge", "Ge", "Ge", "Ge", "Ge", "Ge", "Ge", "Ge", "Ge", "Ge", "Ge", "Ge", "Ge", "Ge", "Ge", "Ge", "Si", "Ge", "Ge", "Ge", "Ge", "Ge", "Ge", "Ge", "Ge", "Ge", "Si", "Ge", "Ge", "Ge", "Ge", "Ge", "Ge", "Ge", "Ge", "Ge", "Ge", "Ge", "Ge", "Ge", "Ge", "Si", "Si", "Si", "Si", "Si", "Si", "Si", "Si", "Si", "Si", "Si", "Si", "Si", "Si", "Si", "Si", "Si", "Si", "Si", "Sn", "Si", "Sn", "Si", "Sn", "Si", "Si", "Si", "Si", "Si", "Si", "Sn", "Si", "Si", "Si", "Si", "Si", "Si", "Si", "Si", "Si", "Si", "Si", "Si", "Sn", "Si", "Si", "Si", "Si"], "positions_A": [[0.016, 0.007, 0.655], [1.974, -0.02, 2.086], [2.0, 1.973, 3.454], [0.005, 1.996, 4.898], [0.001, 0.024, 6.361], [2.007, 0.011, 7.765], [2.029, 1.998, 9.2], [0.006, 1.992, 10.595], [-0.009, 3.997, 0.618], [1.974, 4.02, 2.078], [1.958, 6.022, 3.505], [0.008, 5.997, 4.981], [0.006, 3.973, 6.355], [2.006, 3.983, 7.765], [1.999, 5.991, 9.167], [0.006, 5.995, 10.594], [3.975, -0.122, 0.754], [6.014, -0.024, 2.107], [5.987, 2.002, 3.486], [3.987, 1.996, 4.901], [3.993, 0.002, 6.329], [5.983, 0.011, 7.763], [5.96, 1.993, 9.207], [3.989, 1.992, 10.593], [4.002, 4.126, 0.715], [6.015, 4.026, 2.096], [6.029, 5.994, 3.547], [3.985, 5.997, 4.904], [3.988, 3.995, 6.325], [5.983, 3.984, 7.763], [5.992, 5.996, 9.175], [3.99, 5.995, 10.593], [0.031, -0.001, 12.027], [2.008, 0.005, 13.412], [1.999, 1.962, 14.825], [0.0, 1.982, 16.264], [0.003, 3.991, 12.008], [2.009, 3.982, 13.417], [2.019, 6.019, 14.795], [-0.006, 5.997, 16.181], [3.964, 0.031, 11.995], [5.982, 0.007, 13.398], [5.995, 1.986, 14.836], [4.0, 1.982, 16.262], [3.993, 3.96, 11.976], [5.982, 3.98, 13.409], [5.972, 5.995, 14.797], [4.003, 5.997, 16.256], [-0.004, 7.943, 17.598], [1.98, 7.952, 18.923], [1.878, 2.019, 20.122], [0.06, 2.013, 21.601], [0.142, 7.972, 22.871], [1.947, 7.949, 24.41], [1.884, 1.999, 25.686], [0.034, 2.032, 27.178], [-0.008, 4.029, 17.566], [1.98, 4.019, 18.867], [2.007, 5.952, 20.268], [0.029, 5.966, 21.599], [0.034, 4.005, 22.975], [1.963, 4.029, 24.419], [1.968, 5.987, 25.827], [0.139, 5.983, 27.297], [4.005, 7.983, 17.644], [6.017, 7.964, 18.954], [6.117, 1.993, 20.229], [3.944, 2.011, 21.603], [3.845, 7.88, 23.016], [6.03, 0.069, 24.311], [6.122, 2.128, 25.78], [3.977, 2.026, 27.184], [4.008, 3.99, 17.612], [6.017, 4.008, 18.936], [5.989, 5.982, 20.32], [3.97, 5.956, 21.663], [3.977, 4.078, 23.118], [6.04, 3.94, 24.316], [5.998, 5.888, 25.939], [3.842, 5.978, 27.313], [0.027, 7.998, 28.535], [1.956, 7.991, 29.949], [1.883, 1.99, 31.243], [-0.016, 1.991, 32.619], [0.055, 4.007, 28.583], [1.957, 4.006, 30.005], [1.965, 6.01, 31.32], [-0.003, 6.009, 32.655], [3.968, 7.907, 28.663], [6.032, 7.958, 29.893], [6.105, 1.994, 31.167], [4.011, 1.99, 32.643], [3.944, 4.09, 28.713], [6.033, 4.039, 29.914], [6.024, 6.008, 31.3], [3.995, 6.01, 32.62]]}, "run_times": ["r²SCAN+rVV10 relaxation of the 32-atom cell in our DFT code, 2 runs (32 atoms): 12 to 22 s each on 16 vCPUs (Intel Xeon).", "HSE06 levels of the 32-atom cell in our DFT code, 2 runs (32 atoms): 17 to 96 s each on 16 vCPUs (AMD EPYC, Intel Xeon).", "r²SCAN+rVV10 relaxation of a random cell of 256 atoms in our DFT code, 8 runs (256 atoms): 85 to 431 s each on 32 vCPUs (AMD EPYC, Intel Xeon).", "HSE06 levels of a random cell of 256 atoms in our DFT code, 5 runs (256 atoms): 18 to 27 s each on one H100.", "HSE06 levels of a random cell of 256 atoms in our DFT code, 3 runs (256 atoms): 14 to 17 s each on one H200."]}